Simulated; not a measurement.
{"formula": "K3MnO3", "space_group": "P2_1/c", "property": "effective masses", "method": {"name": "r²SCAN+U without spin–orbit coupling or phonons, as the bare bands' conductivity masses, averaged over each edge's carriers at 300 K", "program": "The DFT code and BoltzTraP2 26.3.1"}, "notes": ["A carrier's mass is the harmonic mean over directions.", "The distance to the next band is the least at one k-point, among the states within 0.1 eV of the edge.", "The moments are held in their order, which a real crystal may have lost at 300 K. Another order, even of nearly the same energy, can halve or double a heavy mass.", "Values are capped at 50 mₑ. A heavier mass is only rough, and the interpolation's noise can make it far too light.", "These masses can depend strongly on the U, and with the same U two codes differed by a quarter in one of our tests. Real carriers in such a crystal may hop as small polarons, which are left out.", "Coordinates of k are in the reciprocal axes of the conventional cell.", "The remaining notes are on the crystal's structure and ground state.", "In our tests on oxides, the gap in r²SCAN with a U missed measured ones by 0.5 eV on average, and was about as often too wide as too narrow.", "r²SCAN+U can choose the wrong magnetic order, or give one to a crystal that really has none."], "caution": "Some of these results are doubtful; see the notes after them.", "values": {"electron_mass_mₑ": 2.6, "electron_masses_by_direction_mₑ": {"at 3° from the normal to the bc plane": 2.0, "at 3° from c": 2.8, "along b": 3.5}, "electron_density_of_states_mass_mₑ": 1.6, "effective_density_of_conduction_states_at_300_K_per_cm3": 5.3e+19, "conduction_bottom_at": "Γ", "distance_to_the_next_conduction_band_of_its_spin_eV": 0.02, "hole_mass_mₑ": 23, "hole_masses_by_direction_mₑ": {"along [101]": 12, "along b": 30, "along [10−1]": "over 50"}, "hole_density_of_states_mass_mₑ": 14, "effective_density_of_valence_states_at_300_K_per_cm3": 1.4e+21, "valence_top_at": "zone-boundary point k = (0.5, 0, −0.5)", "distance_to_the_next_valence_band_of_its_spin_eV": 0.0}, "structure": {"cell": {"a": 6.605, "b": 11.461, "c": 6.721, "beta": 96.14}, "sites": [["K", "4e", 0.0218, 0.2245, 0.0789], ["K", "4e", 0.3481, 0.5117, 0.6424], ["K", "4e", 0.4726, 0.2108, 0.4958], ["Mn", "4e", 0.1577, 0.5039, 0.1593], ["O", "4e", 0.1096, 0.0748, 0.4021], ["O", "4e", 0.275, 0.1195, 0.8076], ["O", "4e", 0.3012, 0.6281, 0.2829]], "relaxed_in": "r²SCAN+U (U = 1.7 eV on Mn)", "starting_structure": "a measured one from the Crystallography Open Database"}, "ground_state": {"method": "r²SCAN+U", "program": "dft", "energy_above_hull_meV_per_atom": 0, "magnetic_order": "antiferromagnetic"}, "notes_on_the_results": {"notes": ["Holes, whose edge lies at the zone-boundary point k = (0.5, 0, −0.5): 11.5 mₑ along [101], 30.5 along b and 81 along [10−1], with a harmonic mean of 22.7. Their density-of-states mass, with all bands and valleys, is 14.3 mₑ. At the edge's own wavevector, the next band of its spin lies 0.05 eV lower. Among the states within 0.1 eV of the edge, that vertical distance falls to zero."], "on_the_method": {"known_error": "We have no test on magnets or on bands as narrow as its holes', whose masses depend strongly on the functional and the U, and whose real carriers often hop as small polarons."}}, "run_times": {"this_property": ["r²SCAN+U single point with band energies, 6 runs (28 atoms, 90 k-points, spin-polarised): from 58 s (bands at 10 k-points) to 4.6 min (bands at 320 k-points) on 16 vCPUs (AMD EPYC), summing to 18 min.", "BoltzTraP2, band interpolation and Boltzmann transport (28 atoms, 16 bands, 413 irreducible k-points): 16 s on 4 vCPUs (AMD EPYC).", "Together these used 4.7 vCPU-hours."]}}